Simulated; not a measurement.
{"step": "Si–H + H₂O → Si–OH + H₂", "site": "a dangling bond on Si, backed by three N", "place": "1.0 Å into the amorphous Si₃N₄ from interface 2, the N face, (000-1), of GaN under Si₃N₄", "stack": "Si₃N₄ on the polar faces of GaN", "series": ["a molecule that takes the H off one passivated site (at H168, a dangling bond on Si, backed by three N) in a stack of Si₃N₄ on the polar faces of GaN, by the molecule", "the step X–H + H₂O → X–OH + H₂ (X is the site's own atom), at the dangling bonds in a stack of Si₃N₄ on the polar faces of GaN", "X–H + H₂O → X–OH + H₂ (X is the site's own atom), at the dangling bond that H168 leaves in a stack of Si₃N₄ on the polar faces of Al₀.₂₅Ga₀.₇₅N, and in stacks of the same bonding, by the channel's share of Al"], "model": "The clean cell has 292 atoms and is 11.5 × 11.5 Å in the plane. It repeats 12 Å of GaN and 11 Å of amorphous Si₃N₄, with no vacuum. In the plane the GaN has r²SCAN's lattice constant (a = 3.184 Å). The film is one small network of about 3.0 g/cm³, which stands in for the glass. 10% of its atoms are H, which its band edges and permittivity leave out. Interface 1 has 13 Ga–N bonds to the film. Interface 2 has seven N–Si bonds to the film, with three threefold N atoms left unbonded to it. Both faces' bonding was chosen by counting electrons, to fill every bond and to offset the crystal's polarisation. In r²SCAN the highest filled level, which lies mostly on N in the film, is 0.4 eV over the channel's valence edge. The cell has one twofold N atom, five fourfold N atoms and one fivefold Si atom. The cell is one of 48 networks that were annealed by switching bonds under a model of springs, with 21 H atoms on chosen sorts of site. The learned potential PET-MAD relaxed the lowest, and r²SCAN chose among eight for a low energy, a clean gap, a small field in the channel and a usual density. The cell was aged until 47 anneals and pushes with PET-MAD proposed nothing that r²SCAN put 0.01 eV lower. r²SCAN then relaxed its atoms and its period. A real interface has many local structures, and this is only one.", "method": "Plane-wave PAW DFT in our DFT code, with waves that fade out about a cutoff of 510 eV and end at 561, the one k-point (¼, ¼, ¼) and 0.01 eV of Gaussian smearing. A model of springs sketched routes for this step, with its possible partners and the sides from which they meet. PET-MAD and another learned potential followed those, and proposed 2 routes. The meta-GGA r²SCAN took a single point at each one's top, and relaxed the ends of each, with all atoms free in a fixed lattice. It ran a climbing-image nudged elastic band of five inner images on 1 of them. The screened hybrid HSE06 then relaxed that route's ends and band again. The values in the double range-separated hybrid HISS are single points on HSE06's structures. The values in r²SCAN+rVV10 and the GGA RPBE are single points on r²SCAN's structures. The periodic images of each stage's fitted dipole are removed by this study's own model of layered dielectrics. Every functional's start, top and end were solved with a search for lower electronic states. This is one step at one site of one model, and another mechanism can be lower. The energies have no vibrations, tunnelling or temperature.", "known_errors": "Against 10 measured activation energies of H₂'s reaction with dangling bonds and of the H's loss, with zero-point terms, HSE06 was 0.35 eV off on average (16% of their size). That missed our marks, but beat predicting no change between like cases. The others' mean misses were: HISS 0.36 eV (17%), r²SCAN 0.39 eV (18%). At the Si and Ge of a channel, its barriers counted from H₂ in the gas were on average 0.33 eV too low (21%), and its energies to free an H atom 0.48 eV too high (18%). Some of the measured barriers count from H₂ dissolved in the oxide, which could move that first error by 0.1 eV (6%) either way. Those are all in Si, SiGe, SiC or SiO₂, and no other material's, passivant's or step's energy was checked. In 162 cases drawn at random, a wider search from another seed found a top over 0.1 eV lower in r²SCAN for 11, by up to 1.05 eV (65% of its barrier). In 124 cases, VASP's r²SCAN barrier on the same structures differed by 0.01 eV on average (0.9%).", "conventions": "The reaction energy is the end's less the start's. Each is this route's own local minimum, with the reactants or the products side by side, and their lowest form can lie well under it. Atoms keep their numbers in the clean stack, but for added ones and the site's own H, which follow those, and z runs across the layers. Each near atom is given in one periodic image, so a bond may cross the cell's edge. An IAO charge is an atom's charge in our DFT code's intrinsic atomic orbitals.", "bonds_in_HSE06": {"broken": ["Si167–H293", "O294–H296"], "formed": ["Si167–O294", "H293–H296"]}, "barrier_eV": {"HSE06": 1.88, "HISS": 2.04, "r²SCAN": 1.83, "r²SCAN+rVV10": 1.82, "RPBE": 1.74}, "reverse_barrier_eV": {"HSE06": 1.5, "HISS": 1.68, "r²SCAN": 1.51, "r²SCAN+rVV10": 1.49, "RPBE": 1.38}, "reaction_energy_eV": {"HSE06": 0.37, "HISS": 0.36, "r²SCAN": 0.32, "r²SCAN+rVV10": 0.33, "RPBE": 0.36}, "eV over the neutral passivated site alone and H₂O in the gas": {"start": {"HSE06": 0.05, "HISS": -0.07, "r²SCAN": -0.18, "r²SCAN+rVV10": -0.45, "RPBE": 0.66}, "top": {"HSE06": 1.93, "HISS": 1.97, "r²SCAN": 1.65, "r²SCAN+rVV10": 1.38, "RPBE": 2.4}, "end": {"HSE06": 0.42, "HISS": 0.29, "r²SCAN": 0.14, "r²SCAN+rVV10": -0.12, "RPBE": 1.02}}, "agreement_of_the_functionals": {"spread_of_the_barrier": "0.30 eV, or 16% of HSE06's barrier", "all_give_the_reaction_energy_one_sign": true}, "paths": {"HSE06": {"distance_along_it_angstrom": [0.0, 1.13, 2.84, 4.37, 5.63, 6.05, 7.26], "uncorrected_energy_eV": [0.0, 0.11, 0.56, 1.88, 0.5, 0.46, 0.37], "lengths_angstrom": {"Si167–H293": [1.47, 1.47, 1.47, 1.74, 2.42, 2.38, 2.71], "Si167–O294": [3.41, 3.54, 2.68, 1.84, 1.68, 1.67, 1.67], "H293–H296": [3.27, 2.7, 2.03, 1.05, 0.74, 0.74, 0.74], "O294–H296": [0.96, 0.96, 0.97, 1.17, 1.9, 2.1, 2.54]}}, "r²SCAN": {"distance_along_it_angstrom": [0.0, 1.19, 2.84, 4.24, 5.21, 6.15, 7.17], "uncorrected_energy_eV": [0.0, 0.12, 0.6, 1.83, 0.61, 0.4, 0.32], "lengths_angstrom": {"Si167–H293": [1.47, 1.46, 1.47, 1.73, 2.3, 2.32, 2.7], "Si167–O294": [3.39, 3.4, 2.61, 1.85, 1.7, 1.67, 1.67], "H293–H296": [3.27, 2.76, 2.0, 1.06, 0.74, 0.74, 0.74], "O294–H296": [0.97, 0.96, 0.97, 1.17, 1.8, 2.31, 2.54]}}}, "hydrogen's_vibrations_in_r²SCAN": {"moving_atoms_with_all_others_held": ["H293", "H296"], "harmonic_modes_per_cm": {"start": [650, 814, 937, 1075, 2266, 3564], "top": ["1278i", 667, 974, 1220, 1791, 1869], "end": [341, 457, 600, 632, 843, 4383]}, "zero_point_energy_to_add_eV": {"barrier": {"H": -0.173, "D": -0.122}, "reverse_barrier": {"H": -0.046, "D": -0.032}, "reaction_energy": {"H": -0.127, "D": -0.09}}}, "rates": {"about": "Estimates as (kT/h) exp(−barrier/kT), with any zero-point term above, and with no entropy or tunnelling. They are for atoms that already lie as at that end, so the supply of a reactant isn't in them. A barrier under 0.15 eV has none, nor has a path with no top between its ends, or an end that is held or that lies over a dip. The isotope ratio is from the harmonic partition functions of the modes above. An error of 0.1 eV is a factor of 18 at 125 °C, and of 6 at 400 °C.", "forward at 125 °C": {"log10_per_second": {"HSE06": -8.7, "HISS": -10.7, "r²SCAN": -8.1, "r²SCAN+rVV10": -7.9, "RPBE": -6.9}, "spread_in_decades": 3.8, "rate_over_that_with_D_for_every_moving_H": 4.8}, "forward at 400 °C": {"log10_per_second": {"HSE06": 0.4, "HISS": -0.8, "r²SCAN": 0.7, "r²SCAN+rVV10": 0.8, "RPBE": 1.4}, "spread_in_decades": 2.2, "rate_over_that_with_D_for_every_moving_H": 2.7}, "reverse at 125 °C": {"log10_per_second": {"HSE06": -5.5, "HISS": -7.8, "r²SCAN": -5.6, "r²SCAN+rVV10": -5.4, "RPBE": -4.0}, "spread_in_decades": 3.8, "rate_over_that_with_D_for_every_moving_H": 2.3}, "reverse at 400 °C": {"log10_per_second": {"HSE06": 2.3, "HISS": 0.9, "r²SCAN": 2.2, "r²SCAN+rVV10": 2.3, "RPBE": 3.2}, "spread_in_decades": 2.3, "rate_over_that_with_D_for_every_moving_H": 2.1}}, "electrons_in_HSE06": {"gap of GaN, eV": 3.21, "start": {"iao_charges": {"H293": -0.15, "O294": -0.78, "H295": 0.37, "H296": 0.36, "Si167": 1.27}}, "top": {"iao_charges": {"H293": -0.24, "O294": -0.72, "H295": 0.41, "H296": 0.31, "Si167": 1.44}}, "end": {"iao_charges": {"H293": 0.03, "O294": -0.82, "H295": 0.41, "H296": -0.05, "Si167": 1.55}}}, "ends_in_HSE06": {"start": [{"atom": "H293", "bonds_angstrom": {"Si167": 1.466}}, {"atom": "O294", "bonds_angstrom": {"H296": 0.963, "H295": 0.982}, "bond_angles_degrees": [103.4]}, {"atom": "H295", "bonds_angstrom": {"O294": 0.982}}, {"atom": "H296", "bonds_angstrom": {"O294": 0.963}}, {"atom": "Si167", "bonds_angstrom": {"H293": 1.466, "N8": 1.757, "N259": 1.757, "N248": 1.804}, "bond_angles_degrees": [104.0, 104.7, 108.9, 111.0, 113.3, 114.8]}], "end": [{"atom": "H293", "bonds_angstrom": {"H296": 0.741}}, {"atom": "O294", "bonds_angstrom": {"H295": 0.972, "Si167": 1.665}, "bond_angles_degrees": [107.3]}, {"atom": "H295", "bonds_angstrom": {"O294": 0.972}}, {"atom": "H296", "bonds_angstrom": {"H293": 0.741}}, {"atom": "Si167", "bonds_angstrom": {"O294": 1.665, "N259": 1.734, "N8": 1.746, "N248": 1.802}, "bond_angles_degrees": [98.1, 102.3, 111.1, 111.2, 114.1, 119.3]}]}, "near_atoms_in_HSE06_angstrom": {"start": {"H296": [-2.89, 0.72, -0.18], "H293": [0.11, -0.52, 0.16], "O294": [-2.1, 0.47, 0.3], "Si167": [0.33, -1.92, 0.54], "H295": [-2.39, -0.31, 0.82], "H163": [-0.55, 1.22, 1.45], "N271": [-0.59, 1.31, -2.18], "N273": [-0.07, -1.72, -2.23], "N11": [-0.5, 1.21, 2.47], "N8": [0.36, -1.88, 2.3], "H174": [2.48, 0.65, 1.44], "N252": [2.01, 0.23, -2.17], "N248": [1.89, -2.36, -0.24], "Ga23": [-1.01, -0.6, 2.99], "N259": [-0.96, -2.99, 0.01], "Si230": [3.2, 0.75, -0.95], "N173": [2.71, 2.12, -0.09], "N263": [0.04, 3.52, -0.02], "N13": [2.53, 0.5, 2.45], "N288": [-2.96, -0.78, -2.21], "Si189": [1.62, -2.59, -1.97], "Si195": [-0.6, -3.26, -1.65], "Ga27": [1.23, 1.76, 3.09], "N5": [-2.72, -1.09, 2.43], "Si204": [1.77, 3.47, -0.5], "H161": [1.48, 3.43, 1.54], "N256": [-2.35, 3.28, -0.78], "H164": [-3.53, 2.0, 1.39], "Si224": [-3.91, 0.63, -2.54], "N6": [-3.62, 2.01, 2.41], "N175": [-4.78, 0.73, -0.88], "Ga21": [-4.0, 0.18, 2.92], "N254": [-4.71, -1.79, -0.1], "H176": [-5.31, 1.61, -0.92]}, "top, those over 0.1 Å from the start": {"H296": [0.0, 0.0, 0.0], "H293": [0.99, -0.25, 0.23], "O294": [-1.02, -0.49, 0.29], "Si167": [0.25, -1.81, 0.49], "H295": [-1.88, -0.62, -0.14], "H163": [-0.51, 1.34, 1.47], "N288": [-2.9, -0.76, -2.09]}, "end, those over 0.1 Å from the start": {"H296": [1.19, 1.16, 0.32], "H293": [0.66, 0.68, 0.14], "O294": [-0.66, -0.57, 0.22], "Si167": [0.19, -1.96, 0.56], "H295": [-1.61, -0.77, 0.36], "N248": [1.8, -2.22, -0.21], "N259": [-0.98, -3.11, 0.0], "N173": [2.9, 2.27, -0.17]}}, "run_times": ["r²SCAN relaxation in our DFT code (292 atoms): 60 s on 16 vCPUs (AMD EPYC).", "r²SCAN single point with a search for lower states in our DFT code, 4 runs (292 to 295 atoms): 124 to 389 s each on 16 vCPUs (AMD EPYC, Intel Xeon).", "sketches of the reaction's routes from a model of springs: 3 s on 2 vCPUs (Intel Xeon).", "searches for saddles and their ends with a learned potential, and not DFT (295 atoms): 43 s on one shared H100.", "r²SCAN single point in our DFT code, 2 runs (295 atoms): 99 to 123 s each on 16 vCPUs (AMD EPYC 9755).", "r²SCAN relaxation of a reaction's end in our DFT code, 4 runs (295 atoms): 106 to 261 s each on 16 vCPUs (AMD EPYC, Intel Xeon).", "search of the reaction's routes with the learned potential PET-MAD (295 atoms): 1,465 s on 16 vCPUs (Intel Xeon).", "r²SCAN elastic band in our DFT code (295 atoms): 3,060 s on 16 vCPUs (Intel Xeon).", "HSE06 relaxation in our DFT code (292 atoms): 520 s on 16 vCPUs (AMD EPYC).", "HSE06 single point with a search for lower states in our DFT code (292 atoms): 599 s on 32 vCPUs (AMD EPYC).", "HSE06 relaxation of a reaction's end in our DFT code, 2 runs (295 atoms): 337 to 494 s each on 16 vCPUs (AMD EPYC, Intel Xeon).", "HSE06 elastic band in our DFT code (295 atoms): 10,058 s on 32 vCPUs (Intel Xeon).", "HSE06 single point with a search for lower states in our DFT code, 3 runs (295 atoms): 40 to 42 s each on one H100.", "HISS single point with a search for lower states in our DFT code, 3 runs (295 atoms): 57 to 78 s each on one H100.", "HISS single point with a search for lower states in our DFT code (292 atoms): 620 s on 32 vCPUs (AMD EPYC).", "RPBE single point with a search for lower states in our DFT code, 4 runs (292 to 295 atoms): 95 to 242 s each on 16 vCPUs (AMD EPYC, Intel Xeon).", "r²SCAN+rVV10 single point with a search for lower states in our DFT code, 4 runs (292 to 295 atoms): 159 to 340 s each on 16 vCPUs (AMD EPYC, Intel Xeon).", "r²SCAN displacements of hydrogen in our DFT code, 3 runs (295 atoms): 504 to 1,152 s each on 16 vCPUs (AMD EPYC, Intel Xeon)."]}